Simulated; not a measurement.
{"formula": "CaTiF6", "space_group": "R-3", "property": "electronic permittivity and Born charges", "method": {"name": "HSE06 perturbation theory, with the ions held, on the structure from r²SCAN", "program": "dft", "known_error": "In our tests of HSE06 on 19 crystals without moments, the electronic permittivity was typically 2% from the measured one, and at worst 35% too low."}, "notes": ["The indices and the reflectance, at normal incidence, hold well below the gap and above the vibrations, and the polarisability is by Clausius and Mossotti's relation. A single permittivity is a mean over directions, and the single index and the reflectance follow from the mean electronic permittivity. The principal indices are listed lowest first, and the birefringence is their spread.", "Tensors have x along a and y in the plane of a and b, and a Born tensor is that of the atom at its site's listed position, with a row for each direction of the field.", "The structure's stability wasn't tested in HSE06.", "The remaining notes are on the crystal's structure and ground state.", "The gap of a halide in r²SCAN is typically 25 to 35% too narrow, by our tests."], "structure": {"cell": {"a": 5.659, "c": 14.306}, "sites": [["Ca", "3a", 0, 0, 0], ["Ti", "3b", 0, 0, 0.5], ["F", "18f", 0.0326, 0.4457, 0.2422]], "relaxed_in": "r²SCAN", "starting_structure": "a calculated one from the Materials Project"}, "values": {"electronic_permittivity": 2.02, "refractive_index": 1.42, "principal_refractive_indices": [1.421, 1.421, 1.425], "birefringence": 0.004, "reflectance_below_the_gap": 0.03, "electronic_polarisability_Å3_per_formula_unit": 8.03, "electronic_permittivity_tensor": [[2.02, 0, 0], [0, 2.02, 0], [0, 0, 2.03]], "born_charges_e": [{"site": "Ca", "mean": 2.64, "tensor": [[2.62, -0.2, 0], [0.2, 2.62, 0], [0, 0, 2.69]]}, {"site": "Ti", "mean": 4.49, "tensor": [[4.48, 0.19, 0], [-0.19, 4.48, 0], [0, 0, 4.5]]}, {"site": "F", "mean": -1.19, "tensor": [[-1.32, -0.53, 0.65], [-0.54, -1.05, 0.5], [0.65, 0.5, -1.2]]}]}, "ground_state": {"method": "r²SCAN", "program": "dft", "energy_above_hull_meV_per_atom": 0, "magnetic_order": "none"}, "run_times": {"this_property": ["HSE06 single point (8 atoms, 25 k-points): 11 s on 16 vCPUs (Intel Xeon).", "HSE06 DFPT permittivity and Born charges with their ground state (8 atoms, 25 k-points, further k-points of its own for the field's response): 16 s on 16 vCPUs (Intel Xeon).", "Together these used 7.2 vCPU-minutes."]}}